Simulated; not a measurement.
{"formula": "Na2UMo2O10", "space_group": "P2_12_12_1", "property": "band gap", "method": {"name": "HSE06, without phonons or spin–orbit coupling, but for the values that name the coupling", "program": "dft", "known_error": ""}, "notes": ["HSE06's band edges were sought on its k-mesh, at points where the ground state's bands lie at or near their edges, and where its own levels pointed to a narrower gap. So a place that symmetry doesn't fix is usually taken from those bands, and is only rough.", "The change that spin–orbit coupling makes to the gap is from HSE06 made self-consistent with it.", "HSE06's band edges weren't searched for again with the coupling, so its gap with that may really be narrower.", "Coordinates of k are in the reciprocal axes of the conventional cell."], "caution": "The crystal's structure or ground state is in some doubt; see the notes after the results.", "structure": {"cell": {"a": 7.181, "b": 11.442, "c": 12.029}, "sites": [["Na", "4a", 0.0694, 0.0499, 0.4246], ["Na", "4a", 0.0841, 0.561, 0.814], ["U", "4a", 0.1914, 0.7545, 0.2698], ["Mo", "4a", 0.0699, 0.3273, 0.5118], ["Mo", "4a", 0.1762, 0.7901, 0.5977], ["O", "4a", -0.012, 0.2065, 0.8238], ["O", "4a", 0.0059, 0.2552, 0.3843], ["O", "4a", 0.1114, 0.9112, 0.9381], ["O", "4a", 0.0963, 0.9321, 0.5848], ["O", "4a", 0.1082, 0.2111, 0.1689], ["O", "4a", 0.1232, 0.2139, 0.6119], ["O", "4a", 0.1483, 0.9077, 0.2897], ["O", "4a", 0.2113, 0.7299, 0.4633], ["O", "4a", 0.2365, 0.6006, 0.2481], ["O", "4a", 0.2339, 0.5871, 0.9856]], "relaxed_in": "r²SCAN", "starting_structure": "a measured one from the Crystallography Open Database"}, "values": {"band_gap_eV": 4.24, "gap_type": "indirect, but nearly direct", "valence_top_at": "zone-boundary point k = (0, 0, 0.5)", "conduction_bottom_at": "near k = (0.25, 0.25, 0.5)", "least_direct_gap_eV": 4.27, "least_direct_gap_at": "zone-boundary point k = (0, 0, 0.5)", "band_gap_with_spin_orbit_eV": 4.04, "gap_type_with_spin_orbit": "indirect", "least_direct_gap_with_spin_orbit_eV": 4.08}, "ground_state": {"method": "r²SCAN", "program": "dft", "energy_above_hull_meV_per_atom": 2, "band_gap_eV": 2.66, "band_gap_with_spin_orbit_eV": 2.45, "magnetic_order": "none"}, "notes_on_the_results": {"notes": ["At their nearest, the two edges' k-points lie 0.26 Å⁻¹ apart.", "A uranyl group also absorbs light from about 2.5 eV (Skrodzki et al., 2018, Sci. Rep. 8, 11629), by an excitation within the group, which a band gap leaves out.", "The remaining notes are on the crystal's structure and ground state.", "The ground state's band edges weren't searched for again with spin–orbit coupling, so its gap with that may be too wide."]}, "run_times": {"this_property": ["HSE06 single point with band energies, 2 runs (60 atoms): 5.8 min (4 k-points, bands at 3 k-points) and 8.8 min (8 k-points, bands at 4 k-points) on 32 vCPUs (AMD EPYC).", "HSE06+SOC single point with band energies (60 atoms, 4 k-points, bands at 3 k-points): 39 min on 32 vCPUs (Intel Xeon).", "Together these used 28 vCPU-hours."]}}